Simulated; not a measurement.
{"material": "LaTe on β-Ga₂O₃(001)", "family": "contacts to zinc oxide and gallium oxide", "design": {"semiconductor": "beta-Ga2O3", "face": "(001)", "contact": "LaTe"}, "name": "LaTe on β-Ga₂O₃(001)", "semiconductor": "beta-Ga2O3", "semiconductor_face": "(001)", "contact": "LaTe", "contact_structure": "relaxed from COD 4344351", "contact_space_group": "Fm-3m", "spin": "none, so any magnetic order is left out", "terminating_element": null, "segregated_element": null, "method": "Periodic cells of alternating semiconductor and contact, each with two interfaces and its own orientation of the contact, which takes the strain. The learned potential PET-MAD chose each cell's endings and arrangement. The DFT code then relaxed all but the semiconductor's middle in r²SCAN (PAW, 480 eV). A barrier joins r²SCAN's Fermi level to the bulk's HSE06 band edges through the electrostatic potential in that middle. It and the interface energy are means of the cell's two interfaces. The interface energy is against the bulk semiconductor and the strained contact, whose strain energy is the learned potential's, at the chemical potentials given, which are in the middle of any range that is left free, and against the pure element for any added atoms. That with no reservoir has each cell at the potentials that favour it least, of those that the two crystals allow. A relaxation has settled once its forces are under 0.12 eV/Å and the next step promises under 0.03 eV, or once they are under 0.35 eV/Å and two steps have gained under 0.03 eV.", "check_against_measurements": {"summary": "This method failed its comparison with measurements on such contacts. Against published electron barriers of 28 contacts on ZnO and β-Ga₂O₃, it was 0.57 eV off (root mean square), and 0.28 eV too low on average. The difference between two contacts was 0.75 eV off, which is worse than the 0.25 eV of predicting none, as it makes barriers vary with the metal far more than measured ones do. Compounds and interface energies are unchecked. That comparison came before the search was made to favour stoichiometric faces, and a rerun of most of its cases was still worse than predicting none. The calculated gaps of ZnO and β-Ga₂O₃ are only 2.50 and 4.19 eV, against a measured 3.35 (as quoted in Allen's thesis, University of Canterbury, 2008) and 4.88 (as quoted by Mock et al., Physical Review B 96, 245205, 2017), so hole barriers are probably too low. So these values are this method's, and aren't known to be a real contact's.", "properties": {}}, "notes": ["every interface is clean and at 0 K; the search lets the outer 3 to 4 Å of each crystal mix, which for a reactive metal can take up most or all of the contact, as that may be only 11 Å thick", "the search is short and can miss the lowest arrangement, and the barriers have no image lowering or band bending", "the k-mesh is shifted to leave out the zone's centre, so states at a band's very edge aren't sampled; a negative barrier means that the Fermi level lies in the band, and its size is rough", "in choosing the cells, any more or less O than a stoichiometric face has was priced at whichever end of the semiconductor's range of chemical potentials favours it least"], "caution": "Some of these results are doubtful; see the notes after them.", "electron_barrier_eV": -0.07, "hole_barrier_eV": 4.26, "hse06_band_gap_eV": 4.19, "interface_energy_J_per_m2": -2.48, "interface_energy_with_no_reservoir_J_per_m2": 0.11, "values_are": "means over the cells", "cells_without_a_result": 0, "barrier_standard_error_eV": 0.16, "barrier_standard_error_is": "from these cells' scatter", "chemical_potentials_against_the_elements_eV": {"Ga": -2.61, "O": -1.74, "La": -1.84, "Te": -1.84}, "cells": [{"contact_face": "(111)", "contact_strains_percent": [6.6, -4.4], "area_angstrom2": 74.5, "formula": "Ga64La20O106Te16", "electron_barrier_eV": 0.24, "hole_barrier_eV": 3.95, "interface_energy_J_per_m2": -2.84, "k_mesh": [4, 4, 1], "largest_force_eV_per_angstrom": 0.072, "relaxation_settled": true, "thickest_mixed_layer_angstrom": 2.0, "contact_atoms": 36, "contact_atoms_over_3.6_angstrom_from_the_semiconductors": 20, "structure_from_the_learned_potential": {"lattice_angstrom": [[4.557, 6.128, 0.0], [-7.596, 6.128, 0.0], [0.754, 3.429, 41.294]], "species": ["Te", "Te", "Te", "O", "Te", "La", "La", "La", "La", "O", "O", "O", "O", "O", "O", "O", "O", "Ga", "O", "Ga", "Ga", "Ga", "O", "O", "O", "Ga", "Ga", "Ga", "Ga", "O", "O", "O", "O", "O", "O", "O", "O", "Ga", "Ga", "Ga", "Ga", "O", "O", "O", "O", "Ga", "Ga", "Ga", "Ga", "O", "O", "O", "O", "O", "O", "O", "O", "Ga", "Ga", "Ga", "Ga", "O", "O", "O", "O", "Ga", "Ga", "Ga", "Ga", "O", "O", "O", "O", "O", "O", "O", "O", "Ga", "Ga", "Ga", "Ga", "O", "O", "O", "O", "Ga", "Ga", "Ga", "Ga", "O", "O", "O", "O", "O", "O", "O", "O", "Ga", "Ga", "Ga", "Ga", "O", "O", "O", "O", "Ga", "Ga", "Ga", "Ga", "O", "O", "O", "O", "O", "O", "O", "O", "Ga", "Ga", "Ga", "Ga", "O", "O", "O", "O", "Ga", "Ga", "Ga", "Ga", "O", "O", "O", "O", "O", "O", "O", "O", "Ga", "Ga", "Ga", "Ga", "O", "O", "O", "O", "Ga", "Ga", "Ga", "Ga", "O", "O", "O", "O", "O", "O", "O", "O", "Ga", "Ga", "Ga", "Ga", "O", "O", "O", "Ga", "Ga", "Ga", "O", "Ga", "O", "O", "O", "O", "O", "O", "O", "O", "La", "La", "La", "La", "Te", "O", "Te", "Te", "Te", "La", "La", "La", "La", "Te", "Te", "Te", "Te", "La", "La", "La", "La", "Te", "Te", "Te", "Te", "La", "La", "La", "La"], "cartesian_positions_angstrom": [[4.139, 5.644, -15.104], [-3.38, 7.441, -15.177], [0.165, 3.995, -15.169], [-4.943, 4.812, -14.262], [0.874, 8.147, -15.028], [-1.74, 9.441, -13.077], [-2.92, 4.957, -12.794], [1.669, 5.538, -12.371], [0.205, 1.619, -12.271], [-1.445, 3.396, -11.953], [-3.316, 10.211, -11.832], [-4.512, 3.798, -11.785], [1.453, 3.456, -11.763], [-3.004, 6.168, -10.84], [0.123, 6.218, -10.797], [-6.152, 6.451, -10.773], [3.05, 6.46, -10.802], [-3.104, 9.522, -10.156], [-1.587, 8.441, -10.126], [-0.036, 9.42, -10.035], [-1.554, 3.32, -10.114], [1.562, 3.238, -9.911], [-0.025, 2.314, -9.817], [1.491, 8.495, -9.741], [-4.498, 8.418, -9.765], [-4.546, 6.513, -9.682], [-1.501, 6.529, -9.661], [1.515, 6.624, -9.438], [0.013, 0.392, -9.424], [-4.602, 4.712, -8.864], [-1.488, 4.694, -8.887], [-3.059, 10.806, -8.828], [1.564, 4.704, -8.821], [-3.011, 6.717, -8.176], [-0.01, 6.756, -8.142], [3.032, 6.742, -8.096], [-6.102, 6.732, -8.092], [-3.036, 4.891, -7.42], [-1.512, 10.991, -7.396], [-0.009, 4.873, -7.404], [3.036, 4.843, -7.363], [-1.52, 9.056, -7.219], [0.011, 2.951, -7.14], [-3.042, 2.971, -7.11], [-4.566, 9.059, -7.104], [-3.038, 8.046, -6.847], [-0.002, 8.088, -6.803], [-1.52, 1.978, -6.792], [-6.079, 8.057, -6.78], [-3.035, 11.334, -6.262], [-4.553, 5.214, -6.269], [1.507, 5.228, -6.262], [-1.517, 5.218, -6.273], [-0.002, 7.616, -5.045], [-1.518, 1.484, -5.039], [-3.033, 7.622, -5.06], [-6.08, 7.598, -5.024], [-3.038, 10.878, -4.484], [-4.557, 4.751, -4.484], [1.519, 4.751, -4.484], [-1.519, 4.751, -4.484], [0.0, 3.757, -4.196], [-4.557, 9.885, -4.196], [-3.038, 3.757, -4.196], [-1.519, 9.885, -4.196], [0.0, 1.848, -3.866], [-4.557, 7.976, -3.866], [1.519, 7.976, -3.866], [-1.519, 7.976, -3.866], [-3.038, 12.213, -3.178], [-4.557, 6.085, -3.178], [1.519, 6.085, -3.178], [-1.519, 6.085, -3.178], [0.0, 8.141, -2.462], [-1.519, 2.013, -2.462], [-3.038, 8.141, -2.462], [-6.076, 8.141, -2.462], [0.0, 6.251, -1.775], [3.038, 6.251, -1.775], [-3.038, 6.251, -1.775], [-6.076, 6.251, -1.775], [0.0, 4.341, -1.445], [3.038, 4.341, -1.445], [-3.038, 4.341, -1.445], [-1.519, 10.469, -1.445], [0.0, 9.476, -1.156], [-1.519, 3.348, -1.156], [-3.038, 9.476, -1.156], [1.519, 3.348, -1.156], [0.0, 0.476, -0.616], [-4.557, 6.604, -0.616], [1.519, 6.604, -0.616], [-1.519, 6.604, -0.616], [0.0, 9.008, 0.616], [-1.519, 2.88, 0.616], [-3.038, 9.008, 0.616], [1.519, 2.88, 0.616], [0.0, 0.008, 1.156], [-4.557, 6.136, 1.156], [1.519, 6.136, 1.156], [-1.519, 6.136, 1.156], [0.0, 5.143, 1.445], [3.038, 5.143, 1.445], [-3.038, 5.143, 1.445], [-6.076, 5.143, 1.445], [0.0, 3.233, 1.775], [-4.557, 9.361, 1.775], [-3.038, 3.233, 1.775], [-1.519, 9.361, 1.775], [0.0, 1.343, 2.462], [-4.557, 7.471, 2.462], [1.519, 7.471, 2.462], [-1.519, 7.471, 2.462], [0.0, 9.527, 3.178], [-1.519, 3.399, 3.178], [-3.038, 9.527, 3.178], [1.519, 3.399, 3.178], [0.0, 7.636, 3.866], [-1.519, 1.509, 3.866], [-3.038, 7.636, 3.866], [-6.076, 7.636, 3.866], [0.0, 5.727, 4.196], [3.038, 5.727, 4.196], [-3.038, 5.727, 4.196], [-6.076, 5.727, 4.196], [-4.557, 4.734, 4.484], [-1.519, 4.734, 4.484], [-3.038, 10.861, 4.484], [1.519, 4.734, 4.484], [-0.005, 1.863, 5.061], [-4.553, 8.016, 5.024], [1.521, 7.996, 5.045], [-1.52, 8.001, 5.04], [-4.546, 4.257, 6.263], [-1.521, 4.266, 6.273], [-3.042, 10.408, 6.263], [1.515, 4.272, 6.27], [-4.553, 7.555, 6.779], [-1.517, 7.506, 6.791], [1.522, 7.524, 6.803], [0.001, 1.438, 6.848], [-6.067, 6.553, 7.103], [0.004, 6.513, 7.109], [-3.048, 6.533, 7.139], [3.04, 6.558, 7.221], [-1.517, 10.77, 7.363], [-3.03, 4.611, 7.404], [3.03, 4.623, 7.397], [-0.004, 4.593, 7.42], [-4.532, 8.881, 8.09], [-1.513, 8.871, 8.093], [-3.029, 2.728, 8.141], [-0.026, 2.768, 8.177], [-4.603, 4.781, 8.82], [-3.018, 10.935, 8.83], [-1.55, 4.789, 8.885], [1.566, 4.773, 8.867], [-3.052, 9.091, 9.419], [0.004, 8.988, 9.439], [-1.54, 2.954, 9.662], [1.506, 2.97, 9.681], [-6.137, 7.192, 9.764], [0.03, 7.116, 9.738], [-3.011, 7.17, 9.812], [-4.598, 6.249, 9.908], [-1.482, 6.164, 10.111], [1.557, 6.191, 10.04], [3.108, 7.169, 10.132], [-2.97, 12.214, 10.164], [-1.532, 9.15, 10.798], [-4.481, 9.158, 10.772], [-3.164, 3.268, 10.797], [-0.034, 3.319, 10.84], [-4.491, 6.035, 11.762], [1.469, 5.697, 11.795], [-2.754, 11.522, 11.84], [-1.592, 6.088, 11.95], [-3.233, 7.869, 12.264], [-4.717, 3.96, 12.366], [-0.122, 4.528, 12.796], [3.256, 6.16, 13.084], [0.631, 7.454, 15.039], [1.895, 4.668, 14.269], [-3.223, 5.49, 15.172], [0.314, 2.048, 15.188], [-2.632, 9.962, 15.107], [-2.185, 2.99, 17.016], [-1.773, 7.585, 17.045], [-5.874, 5.988, 17.013], [1.98, 4.537, 16.354], [-0.214, 9.678, 18.882], [-4.444, 8.264, 18.786], [3.51, 6.528, 18.75], [-0.507, 5.069, 18.754], [0.506, 2.573, 20.614], [0.923, 7.205, 20.676], [-3.229, 5.705, 20.621], [-2.819, 10.336, 20.682], [-2.094, 3.231, 22.426], [-1.791, 7.834, 22.542], [-5.811, 6.376, 22.546], [2.139, 4.644, 22.51], [-4.274, 8.368, 24.949], [3.57, 6.918, 24.286], [-0.527, 5.32, 24.256], [-0.135, 9.921, 24.289]]}, "structure_relaxed_in_r2scan": {"lattice_angstrom": [[4.557, 6.128, 0.0], [-7.596, 6.128, 0.0], [0.688, 3.342, 41.182]], "species": ["Te", "Te", "Te", "O", "Te", "La", "La", "La", "La", "O", "O", "O", "O", "O", "O", "O", "O", "Ga", "O", "Ga", "Ga", "Ga", "O", "O", "O", "Ga", "Ga", "Ga", "Ga", "O", "O", "O", "O", "O", "O", "O", "O", "Ga", "Ga", "Ga", "Ga", "O", "O", "O", "O", "Ga", "Ga", "Ga", "Ga", "O", "O", "O", "O", "O", "O", "O", "O", "Ga", "Ga", "Ga", "Ga", "O", "O", "O", "O", "Ga", "Ga", "Ga", "Ga", "O", "O", "O", "O", "O", "O", "O", "O", "Ga", "Ga", "Ga", "Ga", "O", "O", "O", "O", "Ga", "Ga", "Ga", "Ga", "O", "O", "O", "O", "O", "O", "O", "O", "Ga", "Ga", "Ga", "Ga", "O", "O", "O", "O", "Ga", "Ga", "Ga", "Ga", "O", "O", "O", "O", "O", "O", "O", "O", "Ga", "Ga", "Ga", "Ga", "O", "O", "O", "O", "Ga", "Ga", "Ga", "Ga", "O", "O", "O", "O", "O", "O", "O", "O", "Ga", "Ga", "Ga", "Ga", "O", "O", "O", "O", "Ga", "Ga", "Ga", "Ga", "O", "O", "O", "O", "O", "O", "O", "O", "Ga", "Ga", "Ga", "Ga", "O", "O", "O", "Ga", "Ga", "Ga", "O", "Ga", "O", "O", "O", "O", "O", "O", "O", "O", "La", "La", "La", "La", "Te", "O", "Te", "Te", "Te", "La", "La", "La", "La", "Te", "Te", "Te", "Te", "La", "La", "La", "La", "Te", "Te", "Te", "Te", "La", "La", "La", "La"], "cartesian_positions_angstrom": [[4.172, 5.714, -15.042], [-3.266, 7.508, -15.142], [0.197, 4.023, -15.09], [-4.858, 4.86, -14.308], [0.969, 8.092, -14.816], [-1.745, 9.605, -13.135], [-2.898, 4.947, -12.856], [1.77, 5.46, -12.412], [0.137, 1.679, -12.293], [-1.444, 3.426, -11.893], [-3.376, 10.226, -11.803], [-4.542, 3.884, -11.768], [1.454, 3.422, -11.715], [-2.99, 6.156, -10.821], [0.138, 6.208, -10.763], [-6.164, 6.476, -10.76], [3.047, 6.486, -10.76], [-3.111, 9.514, -10.156], [-1.584, 8.452, -10.078], [-0.042, 9.444, -10.053], [-1.561, 3.336, -10.073], [1.555, 3.217, -9.879], [-0.042, 2.326, -9.757], [1.476, 8.516, -9.71], [-4.496, 8.411, -9.712], [-4.536, 6.508, -9.728], [-1.48, 6.53, -9.693], [1.515, 6.632, -9.464], [0.008, 0.398, -9.436], [-4.606, 4.726, -8.847], [-1.487, 4.707, -8.84], [-3.062, 10.808, -8.814], [1.566, 4.698, -8.794], [-3.003, 6.726, -8.153], [0.004, 6.76, -8.119], [3.024, 6.745, -8.074], [-6.13, 6.739, -8.065], [-3.034, 4.915, -7.427], [-1.514, 11.01, -7.407], [-0.006, 4.893, -7.403], [3.034, 4.856, -7.372], [-1.518, 9.077, -7.167], [0.008, 2.973, -7.086], [-3.039, 2.995, -7.07], [-4.565, 9.074, -7.057], [-3.036, 8.057, -6.851], [0.002, 8.102, -6.808], [-1.522, 1.988, -6.796], [-6.082, 8.069, -6.779], [-3.038, 11.333, -6.249], [-4.556, 5.219, -6.257], [1.511, 5.234, -6.245], [-1.516, 5.229, -6.254], [-0.001, 7.636, -5.032], [-1.519, 1.501, -5.026], [-3.033, 7.639, -5.045], [-6.081, 7.614, -5.01], [-3.038, 10.878, -4.484], [-4.557, 4.751, -4.484], [1.519, 4.751, -4.484], [-1.519, 4.751, -4.484], [0.0, 3.757, -4.196], [-4.557, 9.885, -4.196], [-3.038, 3.757, -4.196], [-1.519, 9.885, -4.196], [0.0, 1.848, -3.866], [-4.557, 7.976, -3.866], [1.519, 7.976, -3.866], [-1.519, 7.976, -3.866], [-3.038, 12.213, -3.178], [-4.557, 6.085, -3.178], [1.519, 6.085, -3.178], [-1.519, 6.085, -3.178], [0.0, 8.141, -2.462], [-1.519, 2.013, -2.462], [-3.038, 8.141, -2.462], [-6.076, 8.141, -2.462], [0.0, 6.251, -1.775], [3.038, 6.251, -1.775], [-3.038, 6.251, -1.775], [-6.076, 6.251, -1.775], [0.0, 4.341, -1.445], [3.038, 4.341, -1.445], [-3.038, 4.341, -1.445], [-1.519, 10.469, -1.445], [0.0, 9.476, -1.156], [-1.519, 3.348, -1.156], [-3.038, 9.476, -1.156], [1.519, 3.348, -1.156], [0.0, 0.476, -0.616], [-4.557, 6.604, -0.616], [1.519, 6.604, -0.616], [-1.519, 6.604, -0.616], [0.0, 9.008, 0.616], [-1.519, 2.88, 0.616], [-3.038, 9.008, 0.616], [1.519, 2.88, 0.616], [0.0, 0.008, 1.156], [-4.557, 6.136, 1.156], [1.519, 6.136, 1.156], [-1.519, 6.136, 1.156], [0.0, 5.143, 1.445], [3.038, 5.143, 1.445], [-3.038, 5.143, 1.445], [-6.076, 5.143, 1.445], [0.0, 3.233, 1.775], [-4.557, 9.361, 1.775], [-3.038, 3.233, 1.775], [-1.519, 9.361, 1.775], [0.0, 1.343, 2.462], [-4.557, 7.471, 2.462], [1.519, 7.471, 2.462], [-1.519, 7.471, 2.462], [0.0, 9.527, 3.178], [-1.519, 3.399, 3.178], [-3.038, 9.527, 3.178], [1.519, 3.399, 3.178], [0.0, 7.636, 3.866], [-1.519, 1.509, 3.866], [-3.038, 7.636, 3.866], [-6.076, 7.636, 3.866], [0.0, 5.727, 4.196], [3.038, 5.727, 4.196], [-3.038, 5.727, 4.196], [-6.076, 5.727, 4.196], [-4.557, 4.734, 4.484], [-1.519, 4.734, 4.484], [-3.038, 10.861, 4.484], [1.519, 4.734, 4.484], [-0.004, 1.847, 5.045], [-4.553, 8.0, 5.01], [1.52, 7.978, 5.032], [-1.519, 7.985, 5.027], [-4.548, 4.25, 6.245], [-1.523, 4.257, 6.255], [-3.038, 10.407, 6.249], [1.519, 4.264, 6.257], [-4.551, 7.546, 6.781], [-1.516, 7.499, 6.797], [1.518, 7.512, 6.808], [-0.0, 1.431, 6.852], [-6.068, 6.542, 7.058], [0.001, 6.493, 7.072], [-3.045, 6.514, 7.09], [3.039, 6.539, 7.169], [-1.515, 10.759, 7.371], [-3.032, 4.593, 7.405], [3.034, 4.606, 7.406], [-0.003, 4.573, 7.427], [-4.503, 8.878, 8.066], [-1.504, 8.871, 8.074], [-3.042, 2.724, 8.119], [-0.03, 2.762, 8.155], [-4.606, 4.79, 8.794], [-3.014, 10.934, 8.814], [-1.548, 4.786, 8.842], [1.569, 4.762, 8.848], [-3.044, 9.09, 9.437], [0.005, 8.985, 9.464], [-1.558, 2.962, 9.693], [1.498, 2.98, 9.727], [-6.138, 7.204, 9.712], [0.044, 7.101, 9.71], [-2.996, 7.162, 9.758], [-4.593, 6.27, 9.878], [-1.476, 6.156, 10.077], [1.562, 6.174, 10.052], [3.104, 7.168, 10.075], [-2.966, 12.23, 10.154], [-1.527, 9.137, 10.758], [-4.47, 9.142, 10.761], [-3.175, 3.28, 10.764], [-0.048, 3.336, 10.821], [-4.493, 6.062, 11.714], [1.508, 5.611, 11.768], [-2.704, 11.52, 11.802], [-1.593, 6.07, 11.898], [-3.19, 7.811, 12.298], [-4.81, 4.025, 12.416], [-0.136, 4.55, 12.856], [3.268, 6.028, 13.135], [0.566, 7.535, 14.83], [1.826, 4.644, 14.306], [-3.227, 5.48, 15.093], [0.244, 1.993, 15.142], [-2.646, 9.916, 15.042], [-2.25, 2.933, 16.975], [-1.734, 7.545, 17.012], [-5.875, 5.962, 17.0], [1.953, 4.474, 16.4], [-0.236, 9.675, 18.836], [-4.426, 8.229, 18.708], [3.491, 6.492, 18.686], [-0.546, 5.025, 18.677], [0.513, 2.556, 20.544], [0.892, 7.162, 20.605], [-3.232, 5.69, 20.584], [-2.851, 10.296, 20.644], [-2.101, 3.176, 22.352], [-1.793, 7.829, 22.513], [-5.831, 6.361, 22.501], [2.085, 4.623, 22.479], [-4.298, 8.381, 24.782], [3.535, 6.886, 24.187], [-0.608, 5.306, 24.177], [-0.085, 9.918, 24.214]]}}, {"contact_face": "(111)", "contact_strains_percent": [6.6, -4.4], "area_angstrom2": 74.5, "formula": "Ga65La21O106Te16", "electron_barrier_eV": -0.18, "hole_barrier_eV": 4.37, "interface_energy_J_per_m2": -2.26, "rough_electron_barriers_at_the_semiconductors_upper_and_lower_faces_from_the_field_in_its_middle_eV": [-0.42, 0.05], "k_mesh": [4, 4, 1], "largest_force_eV_per_angstrom": 0.089, "relaxation_settled": true, "thickest_mixed_layer_angstrom": 0.7, "contact_atoms": 37, "contact_atoms_over_3.6_angstrom_from_the_semiconductors": 24, "structure_from_the_learned_potential": {"lattice_angstrom": [[4.557, 6.128, 0.0], [-7.596, 6.128, 0.0], [-2.688, 0.223, 42.039]], "species": ["Te", "Te", "Te", "Te", "La", "O", "La", "Ga", "La", "La", "O", "O", "O", "O", "O", "O", "O", "O", "Ga", "Ga", "Ga", "Ga", "O", "O", "O", "O", "Ga", "Ga", "Ga", "Ga", "O", "O", "O", "O", "O", "O", "O", "O", "Ga", "Ga", "Ga", "Ga", "O", "O", "O", "O", "Ga", "Ga", "Ga", "Ga", "O", "O", "O", "O", "O", "O", "O", "O", "Ga", "Ga", "Ga", "Ga", "O", "O", "O", "O", "Ga", "Ga", "Ga", "Ga", "O", "O", "O", "O", "O", "O", "O", "O", "Ga", "Ga", "Ga", "Ga", "O", "O", "O", "O", "Ga", "Ga", "Ga", "Ga", "O", "O", "O", "O", "O", "O", "O", "O", "Ga", "Ga", "Ga", "Ga", "O", "O", "O", "O", "Ga", "Ga", "Ga", "Ga", "O", "O", "O", "O", "O", "O", "O", "O", "Ga", "Ga", "Ga", "Ga", "O", "O", "O", "O", "Ga", "Ga", "Ga", "Ga", "O", "O", "O", "O", "O", "O", "O", "O", "Ga", "Ga", "Ga", "Ga", "O", "O", "O", "O", "Ga", "Ga", "Ga", "Ga", "O", "O", "O", "O", "O", "O", "O", "O", "Ga", "Ga", "Ga", "Ga", "O", "Ga", "O", "O", "O", "Ga", "Ga", "Ga", "O", "O", "O", "O", "O", "O", "O", "O", "La", "La", "La", "La", "O", "La", "Te", "Te", "Te", "Te", "La", "La", "La", "La", "Te", "Te", "Te", "Te", "La", "La", "La", "La", "Te", "Te", "Te", "Te", "La", "La", "La", "La"], "cartesian_positions_angstrom": [[-6.027, 6.517, -15.924], [1.832, 4.91, -15.806], [-2.352, 3.445, -15.757], [-1.888, 8.048, -15.648], [0.061, 2.829, -13.465], [0.201, 0.671, -13.086], [2.915, 5.453, -12.707], [1.53, 8.511, -12.638], [-5.57, 5.454, -12.607], [-1.527, 7.5, -12.22], [-1.645, 3.619, -12.029], [-2.812, 10.056, -12.011], [1.489, 3.754, -11.991], [-0.017, 9.514, -11.936], [-3.038, 6.388, -10.85], [-0.12, 6.408, -10.777], [3.01, 6.171, -10.622], [-6.01, 6.202, -10.63], [-3.062, 9.626, -10.204], [-1.503, 3.349, -10.194], [1.509, 3.337, -10.183], [0.023, 9.433, -10.02], [-0.002, 2.314, -10.008], [-1.578, 8.499, -9.958], [-4.526, 8.544, -9.967], [1.55, 8.44, -9.913], [1.461, 6.535, -9.546], [-4.504, 6.641, -9.526], [0.002, 0.456, -9.503], [-1.55, 6.517, -9.423], [-1.54, 4.653, -8.887], [1.443, 4.671, -8.886], [-4.505, 4.698, -8.846], [-3.02, 10.838, -8.827], [-3.036, 6.752, -8.132], [-0.025, 6.738, -8.128], [-6.048, 6.767, -8.118], [3.026, 6.73, -8.106], [3.041, 4.87, -7.406], [-6.073, 4.88, -7.407], [0.005, 4.817, -7.414], [-3.049, 4.824, -7.394], [-1.504, 9.07, -7.19], [-0.009, 2.913, -7.175], [-4.558, 9.08, -7.171], [-3.048, 2.914, -7.156], [-1.525, 1.931, -6.797], [-3.035, 8.113, -6.806], [-6.071, 8.088, -6.795], [-0.008, 8.064, -6.787], [-3.031, 11.335, -6.27], [-4.555, 5.209, -6.273], [1.512, 5.192, -6.281], [-1.52, 5.185, -6.291], [-0.005, 7.597, -5.038], [-1.522, 1.48, -5.037], [-3.036, 7.619, -5.055], [-6.074, 7.616, -5.041], [-3.038, 10.878, -4.484], [-4.557, 4.751, -4.484], [1.519, 4.751, -4.484], [-1.519, 4.751, -4.484], [0.0, 3.757, -4.196], [-4.557, 9.885, -4.196], [-3.038, 3.757, -4.196], [-1.519, 9.885, -4.196], [0.0, 1.848, -3.866], [-4.557, 7.976, -3.866], [1.519, 7.976, -3.866], [-1.519, 7.976, -3.866], [-3.038, 12.213, -3.178], [-4.557, 6.085, -3.178], [1.519, 6.085, -3.178], [-1.519, 6.085, -3.178], [0.0, 8.141, -2.462], [-1.519, 2.013, -2.462], [-3.038, 8.141, -2.462], [-6.076, 8.141, -2.462], [0.0, 6.251, -1.775], [3.038, 6.251, -1.775], [-3.038, 6.251, -1.775], [-6.076, 6.251, -1.775], [0.0, 4.341, -1.445], [3.038, 4.341, -1.445], [-3.038, 4.341, -1.445], [-1.519, 10.469, -1.445], [0.0, 9.476, -1.156], [-1.519, 3.348, -1.156], [-3.038, 9.476, -1.156], [1.519, 3.348, -1.156], [0.0, 0.476, -0.616], [-4.557, 6.604, -0.616], [1.519, 6.604, -0.616], [-1.519, 6.604, -0.616], [0.0, 9.008, 0.616], [-1.519, 2.88, 0.616], [-3.038, 9.008, 0.616], [1.519, 2.88, 0.616], [0.0, 0.008, 1.156], [-4.557, 6.136, 1.156], [1.519, 6.136, 1.156], [-1.519, 6.136, 1.156], [0.0, 5.143, 1.445], [3.038, 5.143, 1.445], [-3.038, 5.143, 1.445], [-6.076, 5.143, 1.445], [0.0, 3.233, 1.775], [-4.557, 9.361, 1.775], [-3.038, 3.233, 1.775], [-1.519, 9.361, 1.775], [0.0, 1.343, 2.462], [-4.557, 7.471, 2.462], [1.519, 7.471, 2.462], [-1.519, 7.471, 2.462], [0.0, 9.527, 3.178], [-1.519, 3.399, 3.178], [-3.038, 9.527, 3.178], [1.519, 3.399, 3.178], [0.0, 7.636, 3.866], [-1.519, 1.509, 3.866], [-3.038, 7.636, 3.866], [-6.076, 7.636, 3.866], [0.0, 5.727, 4.196], [3.038, 5.727, 4.196], [-3.038, 5.727, 4.196], [-6.076, 5.727, 4.196], [-4.557, 4.734, 4.484], [-1.519, 4.734, 4.484], [-3.038, 10.861, 4.484], [1.519, 4.734, 4.484], [-0.001, 1.901, 5.054], [-4.556, 7.99, 5.084], [1.511, 8.007, 5.064], [-1.512, 7.981, 5.048], [-4.55, 4.329, 6.276], [-1.518, 4.326, 6.302], [-3.054, 10.367, 6.263], [1.521, 4.264, 6.313], [-1.484, 7.444, 6.76], [1.525, 7.545, 6.817], [-0.017, 1.468, 6.812], [-4.57, 7.533, 6.836], [3.045, 6.544, 7.123], [-6.11, 6.582, 7.204], [-3.035, 6.581, 7.264], [0.034, 6.521, 7.254], [-1.529, 10.796, 7.332], [3.034, 4.635, 7.394], [-3.041, 4.638, 7.42], [-0.003, 4.596, 7.453], [-1.473, 8.857, 8.022], [-3.086, 2.771, 8.127], [0.006, 2.762, 8.188], [-4.572, 8.834, 8.277], [-3.098, 10.88, 8.771], [-4.6, 4.842, 8.827], [-1.552, 4.782, 8.927], [1.501, 4.773, 9.005], [-2.906, 8.917, 9.268], [-0.045, 9.112, 9.453], [1.426, 2.93, 9.655], [-1.627, 2.963, 9.678], [2.947, 7.183, 9.708], [4.439, 6.167, 9.914], [-6.122, 7.126, 9.977], [-0.129, 7.219, 10.03], [-3.09, 7.163, 10.087], [1.454, 6.247, 10.111], [-4.59, 6.078, 10.171], [-1.581, 6.092, 10.214], [-1.636, 9.439, 10.616], [-3.207, 3.208, 10.773], [-0.13, 3.022, 10.898], [-5.174, 9.238, 11.437], [-3.19, 11.892, 11.71], [-1.402, 5.394, 11.912], [1.413, 6.182, 11.976], [-4.703, 5.847, 12.012], [-3.113, 9.749, 12.424], [0.361, 8.229, 12.538], [-6.398, 7.296, 12.539], [0.49, 4.356, 12.703], [-1.817, 7.979, 13.064], [-2.908, 6.097, 13.483], [-1.049, 1.27, 15.068], [-4.6, 8.724, 15.164], [-4.895, 4.178, 15.291], [-0.488, 5.76, 15.491], [2.147, 5.152, 17.156], [-6.08, 6.666, 17.159], [-1.886, 8.217, 17.227], [-2.196, 3.578, 17.179], [-2.944, 10.652, 19.006], [-3.404, 6.034, 18.94], [0.815, 7.565, 18.925], [0.476, 3.053, 18.918], [-0.753, 5.467, 20.748], [-1.101, 0.896, 20.72], [-4.513, 8.51, 20.74], [-4.884, 3.862, 20.755], [1.918, 4.876, 22.58], [-6.071, 6.362, 22.599], [-1.914, 7.888, 22.63], [-2.257, 3.322, 22.645], [-3.493, 5.799, 24.495], [0.72, 7.312, 24.43], [0.44, 2.728, 24.436], [-3.059, 10.355, 24.459]]}, "structure_relaxed_in_r2scan": {"lattice_angstrom": [[4.557, 6.128, 0.0], [-7.596, 6.128, 0.0], [-2.52, 0.006, 41.933]], "species": ["Te", "Te", "Te", "Te", "La", "O", "La", "Ga", "La", "La", "O", "O", "O", "O", "O", "O", "O", "O", "Ga", "Ga", "Ga", "Ga", "O", "O", "O", "O", "Ga", "Ga", "Ga", "Ga", "O", "O", "O", "O", "O", "O", "O", "O", "Ga", "Ga", "Ga", "Ga", "O", "O", "O", "O", "Ga", "Ga", "Ga", "Ga", "O", "O", "O", "O", "O", "O", "O", "O", "Ga", "Ga", "Ga", "Ga", "O", "O", "O", "O", "Ga", "Ga", "Ga", "Ga", "O", "O", "O", "O", "O", "O", "O", "O", "Ga", "Ga", "Ga", "Ga", "O", "O", "O", "O", "Ga", "Ga", "Ga", "Ga", "O", "O", "O", "O", "O", "O", "O", "O", "Ga", "Ga", "Ga", "Ga", "O", "O", "O", "O", "Ga", "Ga", "Ga", "Ga", "O", "O", "O", "O", "O", "O", "O", "O", "Ga", "Ga", "Ga", "Ga", "O", "O", "O", "O", "Ga", "Ga", "Ga", "Ga", "O", "O", "O", "O", "O", "O", "O", "O", "Ga", "Ga", "Ga", "Ga", "O", "O", "O", "O", "Ga", "Ga", "Ga", "Ga", "O", "O", "O", "O", "O", "O", "O", "O", "Ga", "Ga", "Ga", "Ga", "O", "Ga", "O", "O", "O", "Ga", "Ga", "Ga", "O", "O", "O", "O", "O", "O", "O", "O", "La", "La", "La", "La", "O", "La", "Te", "Te", "Te", "Te", "La", "La", "La", "La", "Te", "Te", "Te", "Te", "La", "La", "La", "La", "Te", "Te", "Te", "Te", "La", "La", "La", "La"], "cartesian_positions_angstrom": [[-6.169, 6.782, -15.823], [1.612, 5.136, -15.686], [-2.536, 3.782, -15.472], [-2.085, 8.343, -15.443], [0.073, 2.835, -13.524], [0.161, 0.688, -12.95], [2.92, 5.435, -12.721], [1.547, 8.577, -12.743], [-5.628, 5.425, -12.703], [-1.496, 7.459, -12.262], [-1.618, 3.591, -11.996], [-2.832, 10.034, -11.974], [1.481, 3.743, -11.961], [0.008, 9.515, -11.929], [-2.997, 6.394, -10.812], [-0.093, 6.39, -10.736], [3.018, 6.158, -10.595], [-5.981, 6.194, -10.625], [-3.044, 9.592, -10.193], [-1.497, 3.32, -10.185], [1.515, 3.327, -10.18], [0.04, 9.432, -10.046], [0.012, 2.316, -9.9], [-1.552, 8.494, -9.933], [-4.52, 8.538, -9.908], [1.555, 8.446, -9.819], [1.475, 6.536, -9.558], [-4.486, 6.628, -9.553], [0.026, 0.436, -9.547], [-1.531, 6.518, -9.43], [-1.528, 4.646, -8.859], [1.462, 4.662, -8.851], [-4.493, 4.686, -8.834], [-3.006, 10.824, -8.811], [-3.024, 6.746, -8.112], [-0.022, 6.728, -8.094], [-6.038, 6.754, -8.099], [3.037, 6.72, -8.081], [3.044, 4.873, -7.422], [-6.066, 4.884, -7.421], [0.01, 4.822, -7.421], [-3.04, 4.825, -7.408], [-1.501, 9.075, -7.14], [-0.004, 2.925, -7.102], [-4.554, 9.086, -7.117], [-3.039, 2.924, -7.083], [-1.518, 1.924, -6.801], [-3.031, 8.108, -6.812], [-6.068, 8.082, -6.803], [0.0, 8.066, -6.79], [-3.026, 11.329, -6.257], [-4.548, 5.205, -6.261], [1.516, 5.194, -6.264], [-1.518, 5.187, -6.273], [-0.004, 7.612, -5.02], [-1.52, 1.488, -5.018], [-3.034, 7.631, -5.039], [-6.072, 7.626, -5.026], [-3.038, 10.878, -4.484], [-4.557, 4.751, -4.484], [1.519, 4.751, -4.484], [-1.519, 4.751, -4.484], [0.0, 3.757, -4.196], [-4.557, 9.885, -4.196], [-3.038, 3.757, -4.196], [-1.519, 9.885, -4.196], [0.0, 1.848, -3.866], [-4.557, 7.976, -3.866], [1.519, 7.976, -3.866], [-1.519, 7.976, -3.866], [-3.038, 12.213, -3.178], [-4.557, 6.085, -3.178], [1.519, 6.085, -3.178], [-1.519, 6.085, -3.178], [0.0, 8.141, -2.462], [-1.519, 2.013, -2.462], [-3.038, 8.141, -2.462], [-6.076, 8.141, -2.462], [0.0, 6.251, -1.775], [3.038, 6.251, -1.775], [-3.038, 6.251, -1.775], [-6.076, 6.251, -1.775], [0.0, 4.341, -1.445], [3.038, 4.341, -1.445], [-3.038, 4.341, -1.445], [-1.519, 10.469, -1.445], [0.0, 9.476, -1.156], [-1.519, 3.348, -1.156], [-3.038, 9.476, -1.156], [1.519, 3.348, -1.156], [0.0, 0.476, -0.616], [-4.557, 6.604, -0.616], [1.519, 6.604, -0.616], [-1.519, 6.604, -0.616], [0.0, 9.008, 0.616], [-1.519, 2.88, 0.616], [-3.038, 9.008, 0.616], [1.519, 2.88, 0.616], [0.0, 0.008, 1.156], [-4.557, 6.136, 1.156], [1.519, 6.136, 1.156], [-1.519, 6.136, 1.156], [0.0, 5.143, 1.445], [3.038, 5.143, 1.445], [-3.038, 5.143, 1.445], [-6.076, 5.143, 1.445], [0.0, 3.233, 1.775], [-4.557, 9.361, 1.775], [-3.038, 3.233, 1.775], [-1.519, 9.361, 1.775], [0.0, 1.343, 2.462], [-4.557, 7.471, 2.462], [1.519, 7.471, 2.462], [-1.519, 7.471, 2.462], [0.0, 9.527, 3.178], [-1.519, 3.399, 3.178], [-3.038, 9.527, 3.178], [1.519, 3.399, 3.178], [0.0, 7.636, 3.866], [-1.519, 1.509, 3.866], [-3.038, 7.636, 3.866], [-6.076, 7.636, 3.866], [0.0, 5.727, 4.196], [3.038, 5.727, 4.196], [-3.038, 5.727, 4.196], [-6.076, 5.727, 4.196], [-4.557, 4.734, 4.484], [-1.519, 4.734, 4.484], [-3.038, 10.861, 4.484], [1.519, 4.734, 4.484], [-0.0, 1.875, 5.032], [-4.556, 7.976, 5.05], [1.51, 7.987, 5.04], [-1.516, 7.966, 5.022], [-4.553, 4.294, 6.256], [-1.523, 4.292, 6.283], [-3.057, 10.363, 6.242], [1.517, 4.257, 6.287], [-1.498, 7.433, 6.759], [1.515, 7.533, 6.821], [-0.014, 1.446, 6.816], [-4.572, 7.516, 6.824], [3.038, 6.533, 7.067], [-6.103, 6.543, 7.127], [-3.046, 6.533, 7.178], [0.022, 6.488, 7.163], [-1.527, 10.756, 7.346], [3.024, 4.627, 7.4], [-3.045, 4.594, 7.439], [-0.01, 4.572, 7.466], [-1.497, 8.837, 7.994], [-3.101, 2.74, 8.126], [0.021, 2.742, 8.16], [-4.566, 8.828, 8.218], [-3.109, 10.89, 8.739], [-4.586, 4.795, 8.817], [-1.564, 4.745, 8.915], [1.498, 4.769, 8.963], [-2.931, 8.906, 9.254], [-0.06, 9.06, 9.527], [1.457, 2.926, 9.671], [-1.63, 2.932, 9.71], [2.953, 7.153, 9.707], [4.454, 6.15, 9.933], [-6.11, 7.106, 9.904], [-0.133, 7.157, 9.936], [-3.081, 7.133, 9.999], [1.451, 6.226, 10.129], [-4.584, 6.063, 10.148], [-1.58, 6.076, 10.231], [-1.674, 9.464, 10.534], [-3.201, 3.094, 10.805], [-0.097, 3.021, 10.864], [-5.058, 9.196, 11.321], [-3.135, 11.922, 11.722], [-1.497, 5.333, 11.898], [1.377, 6.087, 11.965], [-4.662, 5.848, 11.968], [-3.001, 9.767, 12.434], [0.611, 8.188, 12.806], [-6.284, 7.344, 12.519], [0.348, 4.325, 12.779], [-1.586, 8.031, 12.968], [-2.894, 6.24, 13.521], [-1.071, 1.454, 14.962], [-4.573, 8.799, 15.13], [-4.962, 4.314, 15.222], [-0.455, 5.918, 15.48], [2.143, 5.257, 17.119], [-6.056, 6.767, 17.138], [-1.886, 8.339, 17.194], [-2.242, 3.701, 17.095], [-2.964, 10.754, 19.005], [-3.405, 6.122, 18.936], [0.825, 7.654, 18.92], [0.455, 3.144, 18.89], [-0.736, 5.549, 20.804], [-1.106, 0.972, 20.724], [-4.526, 8.603, 20.819], [-4.907, 3.946, 20.75], [1.926, 4.986, 22.603], [-6.084, 6.417, 22.607], [-1.911, 7.959, 22.645], [-2.284, 3.408, 22.668], [-3.519, 5.907, 24.522], [0.687, 7.369, 24.448], [0.485, 2.798, 24.418], [-3.063, 10.379, 24.455]]}}, {"contact_face": "(110)", "contact_strains_percent": [-0.8, -5.7], "area_angstrom2": 55.9, "formula": "Ga48La12O79Te9", "electron_barrier_eV": -0.27, "hole_barrier_eV": 4.46, "interface_energy_J_per_m2": -2.35, "rough_electron_barriers_at_the_semiconductors_upper_and_lower_faces_from_the_field_in_its_middle_eV": [-0.19, -0.35], "k_mesh": [4, 4, 1], "largest_force_eV_per_angstrom": 0.076, "relaxation_settled": true, "thickest_mixed_layer_angstrom": 1.4, "contact_atoms": 21, "contact_atoms_over_3.6_angstrom_from_the_semiconductors": 9, "structure_from_the_learned_potential": {"lattice_angstrom": [[4.557, 6.128, 0.0], [-4.557, 6.128, 0.0], [-2.81, 1.498, 37.81]], "species": ["Te", "Te", "La", "La", "O", "O", "La", "La", "O", "O", "O", "O", "O", "Ga", "Ga", "O", "O", "O", "Ga", "Ga", "Ga", "Ga", "O", "O", "O", "O", "O", "O", "Ga", "Ga", "Ga", "O", "O", "O", "Ga", "Ga", "Ga", "O", "O", "O", "O", "O", "O", "Ga", "Ga", "Ga", "O", "O", "O", "Ga", "Ga", "Ga", "O", "O", "O", "O", "O", "O", "Ga", "Ga", "Ga", "O", "O", "O", "Ga", "Ga", "Ga", "O", "O", "O", "O", "O", "O", "Ga", "Ga", "Ga", "O", "O", "O", "Ga", "Ga", "Ga", "O", "O", "O", "O", "O", "O", "Ga", "Ga", "Ga", "O", "O", "O", "Ga", "Ga", "Ga", "O", "O", "O", "O", "O", "O", "Ga", "Ga", "Ga", "O", "O", "O", "Ga", "Ga", "Ga", "O", "O", "O", "O", "O", "O", "Ga", "Ga", "Ga", "Ga", "O", "O", "O", "Ga", "Ga", "O", "O", "O", "O", "La", "La", "Te", "O", "La", "O", "La", "Te", "Te", "La", "La", "Te", "Te", "La", "La", "Te", "Te"], "cartesian_positions_angstrom": [[-3.772, 4.968, -15.044], [0.665, 5.002, -15.053], [0.788, 2.024, -13.488], [0.693, 8.137, -13.428], [-1.545, 7.324, -13.284], [3.024, 7.595, -13.261], [3.015, 5.26, -12.74], [-1.551, 5.292, -12.328], [0.252, 9.914, -11.992], [1.225, 3.768, -12.004], [-0.083, 6.249, -10.841], [-2.995, 6.248, -10.825], [3.02, 5.971, -10.641], [0.05, 9.459, -10.21], [1.421, 3.321, -10.217], [1.544, 8.352, -10.06], [-0.077, 2.23, -10.039], [-1.54, 8.548, -9.991], [1.432, 6.439, -9.662], [0.045, 0.321, -9.652], [-1.535, 6.674, -9.536], [-1.554, 2.855, -9.148], [1.43, 4.627, -8.872], [0.064, 10.759, -8.865], [-1.53, 4.66, -8.838], [3.033, 6.768, -8.18], [-0.022, 6.755, -8.191], [-3.03, 6.758, -8.183], [3.034, 4.824, -7.481], [-3.028, 4.899, -7.416], [-0.017, 4.888, -7.418], [1.622, 9.008, -7.29], [-0.095, 2.883, -7.264], [-1.517, 9.051, -7.209], [0.02, 8.09, -6.856], [-3.055, 8.095, -6.848], [3.043, 7.908, -6.698], [-1.521, 5.222, -6.271], [-0.008, 11.301, -6.306], [1.522, 5.174, -6.307], [3.037, 7.526, -4.983], [0.022, 7.646, -5.093], [-3.058, 7.642, -5.088], [-1.519, 4.751, -4.484], [0.0, 10.878, -4.484], [1.519, 4.751, -4.484], [-1.519, 9.885, -4.196], [0.0, 3.757, -4.196], [1.519, 9.885, -4.196], [-1.519, 7.976, -3.866], [0.0, 1.848, -3.866], [1.519, 7.976, -3.866], [-1.519, 6.085, -3.178], [0.0, 12.213, -3.178], [1.519, 6.085, -3.178], [3.038, 8.141, -2.462], [0.0, 8.141, -2.462], [-3.038, 8.141, -2.462], [3.038, 6.251, -1.775], [0.0, 6.251, -1.775], [-3.038, 6.251, -1.775], [3.038, 4.341, -1.445], [0.0, 4.341, -1.445], [-3.038, 4.341, -1.445], [-1.519, 3.348, -1.156], [0.0, 9.476, -1.156], [1.519, 3.348, -1.156], [-1.519, 6.604, -0.616], [0.0, 0.476, -0.616], [1.519, 6.604, -0.616], [-1.519, 2.88, 0.616], [0.0, 9.008, 0.616], [1.519, 2.88, 0.616], [-1.519, 6.136, 1.156], [0.0, 0.008, 1.156], [1.519, 6.136, 1.156], [3.038, 5.143, 1.445], [0.0, 5.143, 1.445], [-3.038, 5.143, 1.445], [-1.519, 9.361, 1.775], [0.0, 3.233, 1.775], [1.519, 9.361, 1.775], [-1.519, 7.471, 2.462], [0.0, 1.343, 2.462], [1.519, 7.471, 2.462], [-1.519, 3.399, 3.178], [0.0, 9.527, 3.178], [1.519, 3.399, 3.178], [3.038, 7.636, 3.866], [0.0, 7.636, 3.866], [-3.038, 7.636, 3.866], [3.038, 5.727, 4.196], [0.0, 5.727, 4.196], [-3.038, 5.727, 4.196], [-1.519, 4.734, 4.484], [0.0, 10.861, 4.484], [1.519, 4.734, 4.484], [-1.525, 7.983, 5.06], [-0.008, 1.946, 4.999], [1.551, 7.948, 5.096], [-1.526, 4.328, 6.308], [-0.022, 10.382, 6.253], [1.497, 4.332, 6.317], [0.019, 1.568, 6.727], [-1.521, 7.495, 6.811], [1.554, 7.504, 6.856], [-3.113, 6.592, 7.153], [0.017, 6.563, 7.221], [3.149, 6.603, 7.378], [-3.087, 4.647, 7.39], [3.027, 4.508, 7.426], [-0.022, 4.678, 7.506], [-1.518, 8.809, 8.129], [1.475, 8.861, 8.152], [-0.091, 2.752, 8.173], [-0.075, 10.918, 8.782], [-1.653, 4.918, 8.868], [1.494, 4.801, 8.947], [4.276, 6.544, 9.213], [-0.06, 8.885, 9.498], [-1.696, 3.091, 9.54], [1.4, 3.001, 9.731], [-3.272, 7.206, 9.91], [-0.086, 7.006, 10.121], [2.891, 7.212, 10.207], [-1.751, 6.196, 10.269], [1.437, 5.988, 10.424], [-1.535, 9.245, 10.707], [-0.206, 3.344, 10.734], [1.355, 9.467, 10.74], [1.796, 5.348, 12.093], [-0.346, 9.941, 12.445], [-1.353, 2.456, 12.54], [-2.172, 5.84, 12.892], [1.028, 8.232, 13.13], [1.04, 6.2, 14.015], [3.368, 6.683, 14.072], [0.344, 0.321, 15.527], [0.13, 3.498, 15.748], [0.056, 9.436, 15.895], [-2.147, 3.416, 18.038], [2.367, 3.418, 18.095], [-2.056, 6.48, 18.159], [2.486, 6.48, 18.055], [0.205, 6.486, 20.488], [0.184, 0.354, 20.456], [0.142, 9.542, 20.429], [0.093, 3.427, 20.487]]}, "structure_relaxed_in_r2scan": {"lattice_angstrom": [[4.557, 6.128, 0.0], [-4.557, 6.128, 0.0], [-2.836, 1.192, 37.516]], "species": ["Te", "Te", "La", "La", "O", "O", "La", "La", "O", "O", "O", "O", "O", "Ga", "Ga", "O", "O", "O", "Ga", "Ga", "Ga", "Ga", "O", "O", "O", "O", "O", "O", "Ga", "Ga", "Ga", "O", "O", "O", "Ga", "Ga", "Ga", "O", "O", "O", "O", "O", "O", "Ga", "Ga", "Ga", "O", "O", "O", "Ga", "Ga", "Ga", "O", "O", "O", "O", "O", "O", "Ga", "Ga", "Ga", "O", "O", "O", "Ga", "Ga", "Ga", "O", "O", "O", "O", "O", "O", "Ga", "Ga", "Ga", "O", "O", "O", "Ga", "Ga", "Ga", "O", "O", "O", "O", "O", "O", "Ga", "Ga", "Ga", "O", "O", "O", "Ga", "Ga", "Ga", "O", "O", "O", "O", "O", "O", "Ga", "Ga", "Ga", "O", "O", "O", "Ga", "Ga", "Ga", "O", "O", "O", "O", "O", "O", "Ga", "Ga", "Ga", "Ga", "O", "O", "O", "Ga", "Ga", "O", "O", "O", "O", "La", "La", "Te", "O", "La", "O", "La", "Te", "Te", "La", "La", "Te", "Te", "La", "La", "Te", "Te"], "cartesian_positions_angstrom": [[-3.76, 5.238, -15.03], [0.662, 5.25, -15.043], [0.764, 2.225, -13.792], [0.729, 8.351, -13.777], [-1.544, 7.555, -13.325], [3.013, 7.75, -13.291], [3.013, 5.39, -12.762], [-1.54, 5.522, -12.468], [0.224, 9.905, -12.05], [1.26, 3.77, -12.052], [-0.09, 6.2, -10.77], [-2.976, 6.201, -10.763], [3.025, 6.008, -10.626], [0.044, 9.448, -10.287], [1.442, 3.315, -10.287], [1.522, 8.347, -10.008], [-0.037, 2.221, -9.997], [-1.534, 8.532, -9.98], [1.434, 6.43, -9.651], [0.057, 0.305, -9.646], [-1.531, 6.65, -9.533], [-1.54, 2.888, -9.25], [1.446, 4.6, -8.874], [0.054, 10.729, -8.872], [-1.527, 4.639, -8.777], [3.034, 6.73, -8.15], [-0.024, 6.729, -8.152], [-3.027, 6.73, -8.147], [3.034, 4.802, -7.507], [-3.036, 4.871, -7.414], [-0.01, 4.866, -7.415], [1.597, 9.002, -7.224], [-0.077, 2.877, -7.21], [-1.52, 9.042, -7.155], [0.014, 8.073, -6.846], [-3.054, 8.075, -6.843], [3.039, 7.918, -6.718], [-1.522, 5.212, -6.252], [-0.011, 11.292, -6.292], [1.525, 5.165, -6.293], [3.038, 7.555, -4.975], [0.015, 7.644, -5.057], [-3.053, 7.642, -5.055], [-1.519, 4.751, -4.484], [0.0, 10.878, -4.484], [1.519, 4.751, -4.484], [-1.519, 9.885, -4.196], [0.0, 3.757, -4.196], [1.519, 9.885, -4.196], [-1.519, 7.976, -3.866], [0.0, 1.848, -3.866], [1.519, 7.976, -3.866], [-1.519, 6.085, -3.178], [0.0, 12.213, -3.178], [1.519, 6.085, -3.178], [3.038, 8.141, -2.462], [0.0, 8.141, -2.462], [-3.038, 8.141, -2.462], [3.038, 6.251, -1.775], [0.0, 6.251, -1.775], [-3.038, 6.251, -1.775], [3.038, 4.341, -1.445], [0.0, 4.341, -1.445], [-3.038, 4.341, -1.445], [-1.519, 3.348, -1.156], [0.0, 9.476, -1.156], [1.519, 3.348, -1.156], [-1.519, 6.604, -0.616], [0.0, 0.476, -0.616], [1.519, 6.604, -0.616], [-1.519, 2.88, 0.616], [0.0, 9.008, 0.616], [1.519, 2.88, 0.616], [-1.519, 6.136, 1.156], [0.0, 0.008, 1.156], [1.519, 6.136, 1.156], [3.038, 5.143, 1.445], [0.0, 5.143, 1.445], [-3.038, 5.143, 1.445], [-1.519, 9.361, 1.775], [0.0, 3.233, 1.775], [1.519, 9.361, 1.775], [-1.519, 7.471, 2.462], [0.0, 1.343, 2.462], [1.519, 7.471, 2.462], [-1.519, 3.399, 3.178], [0.0, 9.527, 3.178], [1.519, 3.399, 3.178], [3.038, 7.636, 3.866], [0.0, 7.636, 3.866], [-3.038, 7.636, 3.866], [3.038, 5.727, 4.196], [0.0, 5.727, 4.196], [-3.038, 5.727, 4.196], [-1.519, 4.734, 4.484], [0.0, 10.861, 4.484], [1.519, 4.734, 4.484], [-1.524, 7.975, 5.039], [-0.008, 1.919, 4.988], [1.544, 7.942, 5.071], [-1.53, 4.322, 6.292], [-0.021, 10.388, 6.24], [1.495, 4.324, 6.301], [0.016, 1.56, 6.738], [-1.52, 7.499, 6.814], [1.547, 7.514, 6.858], [-3.102, 6.585, 7.107], [0.015, 6.548, 7.163], [3.132, 6.607, 7.349], [-3.082, 4.643, 7.404], [3.018, 4.524, 7.424], [-0.03, 4.67, 7.528], [-1.509, 8.826, 8.106], [1.472, 8.87, 8.137], [-0.094, 2.758, 8.154], [-0.086, 10.946, 8.748], [-1.646, 4.909, 8.862], [1.477, 4.802, 8.936], [4.276, 6.544, 9.264], [-0.09, 8.909, 9.503], [-1.728, 3.079, 9.587], [1.396, 3.015, 9.764], [-3.251, 7.212, 9.87], [-0.099, 7.024, 10.049], [2.874, 7.205, 10.206], [-1.744, 6.183, 10.296], [1.408, 6.01, 10.441], [-1.541, 9.278, 10.718], [-0.215, 3.31, 10.724], [1.3, 9.525, 10.681], [1.641, 5.317, 12.089], [-0.266, 9.914, 12.499], [-1.163, 2.512, 12.698], [-2.101, 5.856, 12.872], [1.218, 8.267, 13.07], [1.124, 6.244, 14.063], [3.467, 6.589, 13.93], [0.248, 0.277, 15.681], [0.143, 3.475, 15.67], [0.024, 9.348, 15.829], [-2.151, 3.388, 18.086], [2.371, 3.397, 18.15], [-1.986, 6.454, 17.902], [2.348, 6.45, 17.76], [0.192, 6.461, 20.204], [0.144, 0.339, 20.101], [0.144, 9.528, 20.528], [0.093, 3.39, 20.579]]}}], "notes_on_the_results": {"notes": ["in cells 1, 2 and 3 one or more of the contact's atoms have at least four O neighbours, as in their oxide, which the mixed layer's thickness can miss; the barrier is that of this reacted interface", "in cells 1, 2 and 3 the two interfaces together hold much more O than the semiconductor's formula gives, as the search could add and remove atoms; a real contact with less O to draw on could have another barrier", "at electron barriers under 0.31 eV the Fermi level is inside r²SCAN's own conduction band, whose electrons may hold the barrier up", "in 1 of its 3 cells the two crystals have mixed, so the interface isn't abrupt: the barrier there is that of the mixed layer found, and not of the contact's own crystal and face, and the interface energy includes the heat of that reaction, as far as this thin cell and short search let it go", "the search could add or remove atoms at the chemical potentials given, as if from a reservoir, and the interface energy includes what that gained; had the two crystals been their only source, with pure elements left over, the same cells would give 0.11 J/m², or less if those elements reacted in turn", "the valence edge is the highest level on the k-mesh, without spin–orbit coupling, so the gap and the hole barrier may be a little over this method's converged values"]}, "run_times": ["structure search with the learned potential PET-MAD, 4 runs (148 to 210 atoms): 797 to 1,057 s each on 16 vCPUs (AMD EPYC).", "r²SCAN relaxation, 3 runs (148 to 208 atoms): 319 to 578 s each on 16 vCPUs (Intel Xeon).", "r²SCAN single point (206 atoms): 417 s on 60 vCPUs (AMD EPYC).", "r²SCAN single point (208 atoms): 431 s on 60 vCPUs (AMD EPYC).", "r²SCAN single point (148 atoms): 110 s on 16 vCPUs (AMD EPYC)."]}